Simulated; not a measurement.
{"formula": "Cr2(SO4)3", "space_group": "R-3", "property": "relaxed structure and ground state", "method": {"name": "optB86b-vdW", "program": "VASP 6.6.1", "in_general": "The crystal is relaxed with density functional theory in VASP, a plane-wave PAW code, using optB86b-vdW, a nonlocal van der Waals functional, with spin. DFT starts from a learned potential's guess (PET-MAD or PET-OMat) where that lies near the starting structure, and from the starting structure too where the guess goes far. A few collinear magnetic orders are tried wherever a moment survives, and the relaxation keeps the starting symmetry unless such an order lowers it. All this is at 0 K, for perfectly ordered crystals, without zero-point energy, spin–orbit coupling or a Hubbard U. VASP gives the energies, forces and stresses, and our own optimiser moves the atoms and the cell, with the stress corrected for the finite cutoff.", "caveats": ["This functional's exchange is a GGA's, which makes a magnetic insulator's gap far too narrow, or closes it. In our test rev-vdW-DF2 gave NiCl₂ 1.0 eV, where HSE06 gave 4.2."]}, "notes": ["This functional's exchange is a GGA's, which makes a magnetic insulator's gap far too narrow, or closes it. In our test rev-vdW-DF2 gave NiCl₂ 1.0 eV, where HSE06 gave 4.2."], "structure": {"cell": {"a": 8.115, "c": 22.077}, "sites": [["Cr", "6c", 0, 0, 0.1434], ["Cr", "6c", 0, 0, 0.3482], ["S", "18f", 0.002, 0.2909, 0.7493], ["O", "18f", 0.0068, 0.7998, 0.1916], ["O", "18f", 0.0434, 0.2094, 0.0881], ["O", "18f", 0.0907, 0.2286, 0.7017], ["O", "18f", 0.0923, 0.2303, 0.4]], "relaxed_in": "optB86b-vdW", "starting_structure": "a measured one from the Crystallography Open Database", "before_relaxation": {"space_group": "R-3", "cell": {"a": 8.124, "c": 21.944}, "sites": [["Cr", "6c", 0, 0, 0.1439], ["Cr", "6c", 0, 0, 0.3492], ["S", "18f", 0.0023, 0.2908, 0.7493], ["O", "18f", 0.0073, 0.8036, 0.1927], ["O", "18f", 0.0349, 0.2049, 0.0891], ["O", "18f", 0.0824, 0.2252, 0.7009], ["O", "18f", 0.0849, 0.2271, 0.4008]]}}, "values": {"volume_Å3_per_atom": 12.34, "density_g_per_cm3": 3.1, "formation_energy_eV_per_atom": -1.571, "band_gap_eV": 1.87, "least_direct_gap_eV": 1.9, "magnetic_order": "antiferromagnetic", "net_spin_moment_μB_per_formula_unit": 0.0, "largest_atomic_spin_moment_μB": 2.37}, "measured": ["Measured at an unlisted temperature: a = 8.124 Å and c = 21.944 Å (Zeitschrift für Kristallographie 204, 57, 1993; COD 9011500). The relaxed volume is 0.4% larger. In the measured cell, the relaxed fractional coordinates put every atom within 0.07 Å of its measured place."], "notes_on_the_results": {"notes": ["Relaxed Cr₂(SO₄)₃: space group R-3, 34 atoms in the primitive cell, 12.34 Å³ per atom, 3.10 g/cm³", "Neighbours: Cr1 and Cr2 have 6 O at 1.96 to 1.99 Å [CrO₆ octahedron, angles 83 to 98°]. S has 4 O (3 at 1.48 and 1 at 1.50 Å). O1, O2, O3 and O4 have 1 S at 1.48 to 1.50 Å and 1 Cr at 1.96 to 1.99 Å (S–O–Cr 133 to 151°).", "Formation energy: −1.571 eV per atom, from antiferromagnetic bcc Cr (space group Im-3m), orthorhombic S₈ (space group Fddd) and O₂ molecules.", "Magnetism: antiferromagnetic, with no net moment. Spins are opposed in all of the Cr1–Cr2 pairs at 4.52 Å and in all of the Cr2–Cr2 pairs at 4.73 Å. The spins form alternating (012) layers, 2.4 to 3.5 Å apart. The moments within atomic spheres, whose radii are about 0.4 of each atom's shortest bond and so grow with it, are Cr1 ±2.36, Cr2 ±2.37 μB.", "This is the lowest state found from 14 collinear starts. On the structure relaxed from parallel spins, rougher runs with fewer k-points give the states these energies in meV per Cr, by the share of pairs that are opposed: this order (all of Cr1–Cr2 at 4.52 Å, all of Cr2–Cr2 at 4.73 Å and all of Cr1–Cr1 at 4.80 Å), −4.8; all of Cr1–Cr2 at 4.52 Å, 2/3 of Cr2–Cr2 at 4.73 Å and 2/3 of Cr1–Cr1 at 4.80 Å, −3.2; all of Cr1–Cr2 at 4.52 Å, 2/3 of Cr2–Cr2 at 4.73 Å and 1/3 of Cr1–Cr1 at 4.80 Å, −2.5; parallel, 0. With the full k-points, and relaxed only where that promised a gain, this state lies 4.8 meV per Cr below parallel spins. Relaxing this order promised next to no gain, so its structure is the one to which the parallel start relaxed. The list leaves out further states, from −1.5 up.", "Band gap (optB86b-vdW): 1.87 eV, indirect, from the zone-boundary point k = (0.5, 0, 0.5) to the zone-boundary point k = (0, 0.5, 1). The least direct gap is 1.90 eV, at the zone-boundary point k = (0, 0.5, 1). Here k is in the reciprocal axes of the conventional cell."]}, "run_times": {"this_calculation": ["The learned potential PET-OMat, first guess at the structure, which DFT may not use (34 atoms): 10 s on 4 vCPUs (AMD EPYC).", "VASP, optB86b-vdW single point, 18 runs: from 91 s (34 atoms, 16 k-points, spin-polarised, light settings) to 16 min (68 atoms, 16 k-points, spin-polarised, light settings) on 32 vCPUs, summing to 96 min.", "The learned potential PET-OMat, finite-difference Hessian to precondition DFT's relaxation (34 atoms): 11 s on 4 vCPUs (AMD EPYC).", "VASP, optB86b-vdW relaxation (34 atoms, 16 k-points, spin-polarised, 5 steps): 8.9 min on 32 vCPUs (AMD EPYC).", "VASP, optB86b-vdW single point with band energies (34 atoms, 4×4×4 k-mesh, bands at 88 k-points, spin-polarised): 32 min on 32 vCPUs (AMD EPYC).", "Together these used 73 vCPU-hours."]}}